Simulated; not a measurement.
{"formula": "Hf2ZrSb", "space_group": "Cmcm", "property": "Bader charges", "method": {"name": "r²SCAN, with Bader's analysis of the density", "program": "our DFT code", "known_error": "In our tests on over 100 crystals, our DFT code's and VASP's mean charges of an element differed by 0.01 e in the median, and by about 0.3 e at most, in perchlorates, where our DFT code's match a calculation with all the electrons."}, "notes": ["Sites are numbered by element in the order of the structure's list, and are given only where an element's atoms differ by 0.05 e or more.", "A Bader charge is not an oxidation state: in a salt it's usually smaller, and in an alloy it also counts how the atoms share the space.", "Our own script averages the atoms' charges, and gives any maximum of the density on a bond between two like atoms of a non-metal or metalloid to those atoms.", "Electrons between the atoms, as in an electride, count as an atom's unless the density has a maximum there.", "The values leave out spin–orbit coupling."], "structure": {"cell": {"a": 4.181, "b": 20.494, "c": 4.207}, "sites": [["Hf", "4c", 0, 0.0557, 0.25], ["Hf", "4c", 0, 0.4441, 0.25], ["Zr", "4c", 0, 0.8058, 0.25], ["Sb", "4c", 0, 0.6641, 0.25]], "relaxed_in": "r²SCAN", "starting_structure": "a calculated one from the Alexandria database"}, "values": {"mean_charges_e": {"Hf": 0.32, "Zr": 1.22, "Sb": -1.86}, "charges_of_unlike_sites_e": {"Hf1": 0.29, "Hf2": 0.35}, "mean_basin_volumes_Å3": {"Hf": 19.6, "Zr": 18.4, "Sb": 32.6}}, "ground_state": {"method": "r²SCAN", "program": "our DFT code", "energy_above_hull_meV_per_atom": 8, "magnetic_order": "none"}, "run_times": {"this_property": ["Our DFT code, r²SCAN single point with Bader charges (8 atoms, 480 k-points): 63 s on 4 vCPUs (AMD EPYC)."]}}